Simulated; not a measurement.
{"formula": "La2MgSnO6", "space_group": "P2_1/c", "property": "lattice thermal conductivity", "of": {"temperature_K": 300}, "method": {"name": "the phonons' Boltzmann equation with three-phonon, four-phonon and isotope scattering, and wave-like tunnelling between branches, on forces from r²SCAN", "program": "The DFT code, phono3py 4.13 and FourPhonon 1.3, with our own scripts for the force constants", "known_error": "In our test of r²SCAN near 300 K on 44 crystals that are bonded in three dimensions, it lay typically 13% above single crystals' measured values and 50% above polycrystals', and one in ten was off by a factor of 2."}, "notes": ["The crystal is taken as perfectly ordered, and any mixing of its elements on one kind of site, as in a solid solution, would usually lower the conductivity, and greatly if their masses differ widely.", "The conductivity is a mean over directions, for the perfect lattice as it is at 0 K, whether or not that survives to this temperature.", "The force constants were fitted to the forces in 70 randomly displaced supercells, with Born charges found by perturbation theory with r²SCAN.", "The strongest bonds set the cubic forces' share, which says little of a loosely held atom.", "The carriers' medians are weighted by the heat that each mode carries, and that of the free path needn't be the product of the other two. These medians follow whichever modes still carry the heat, so more scattering can raise them.", "Branches are counted from the lowest at each wavevector.", "The phonons' mesh has 405 wavevectors, and a listed mode's share of the heat is that of all its equivalent wavevectors together. The modes nearest Γ also stand for the longer waves that the mesh misses, so their shares, and those of the lowest frequencies, depend on the mesh.", "Tunnelling between branches is in the conductivity, and is left out of the shares of the heat and of the medians.", "Wavevectors q are in the reciprocal axes of the conventional cell.", "The values leave out spin–orbit coupling.", "The remaining notes are on the crystal's structure and ground state.", "The gap in r²SCAN is typically 20 to 30% too narrow, by our tests."], "caution": "The crystal's structure or ground state is in some doubt; see the notes after the results.", "structure": {"cell": {"a": 5.64, "b": 5.732, "c": 9.804, "beta": 124.98}, "sites": [["La", "4e", 0.2389, 0.0412, 0.7496], ["Mg", "2a", 0, 0, 0], ["Sn", "2d", 0.5, 0, 0.5], ["O", "4e", 0.1613, 0.2066, 0.4519], ["O", "4e", 0.245, 0.7097, 0.4507], ["O", "4e", 0.3426, 0.0268, 0.2516]], "relaxed_in": "r²SCAN", "starting_structure": "a calculated one from the Materials Project"}, "values": {"conductivity_W_per_m_K": 4.7, "conductivity_by_axis_W_per_m_K": {"a": 5.0, "b": 4.2, "c": 4.8}, "principal_conductivities_W_per_m_K": [4.2, 4.8, 5.1], "isotopically_pure_conductivity_W_per_m_K": 4.7, "conductivity_in_100_nm_grains_W_per_m_K": 2.9, "conductivity_by_axis_within_one_100_nm_grain_W_per_m_K": {"a": 3.0, "b": 2.6, "c": 2.9}, "frequency_below_which_heat_is_carried_in_100_nm_grains_cm-1": {"50%": 63, "90%": 266}, "percent_of_heat_by_the_lowest_three_branches_in_100_nm_grains": 70, "lattice_thermal_diffusivity_mm2_per_s": 1.8, "isochoric_heat_capacity_MJ_per_m3_K": 2.57, "heat_carriers": {"median_free_path_nm": 78, "median_speed_km_per_s": 3.2, "median_lifetime_ps": 17, "percent_of_heat_capacity_that_carries_half_the_heat": 0.31}, "frequency_below_which_heat_is_carried_cm-1": {"50%": 50, "90%": 135}, "percent_of_heat_by_frequency_cm-1": {"0 to 50": 46, "50 to 100": 40, "100 to 150": 5, "150 to 200": 2, "200 to 250": 1, "250 to 300": 1, "300 to 350": 1, "over 350": 4}, "percent_of_heat_by_branch": {"1": 23, "2": 31, "3": 28, "4": 2, "5": 2, "6": 1, "7 to 60": 14}, "modes_that_carry_the_most_heat": [{"branch": 3, "at": "q = (1/9, 0, −1/5)", "equivalent_wavevectors": 2, "frequency_cm-1": 47, "speed_km_per_s": 6.0, "lifetime_ps": 38, "percent_of_heat": 4.6}, {"branch": 3, "at": "q = (1/9, 0, 0)", "equivalent_wavevectors": 2, "frequency_cm-1": 50, "speed_km_per_s": 6.0, "lifetime_ps": 36, "percent_of_heat": 4.5}, {"branch": 3, "at": "q = (0, 1/9, 0)", "equivalent_wavevectors": 2, "frequency_cm-1": 36, "speed_km_per_s": 5.2, "lifetime_ps": 42, "percent_of_heat": 3.3}, {"branch": 2, "at": "q = (0, 1/9, 0)", "equivalent_wavevectors": 2, "frequency_cm-1": 25, "speed_km_per_s": 3.7, "lifetime_ps": 79, "percent_of_heat": 3.2}, {"branch": 3, "at": "q = (1/9, 1/9, 0)", "equivalent_wavevectors": 4, "frequency_cm-1": 62, "speed_km_per_s": 5.5, "lifetime_ps": 17, "percent_of_heat": 3.0}, {"branch": 1, "at": "q = (0, 0, 1/5)", "equivalent_wavevectors": 2, "frequency_cm-1": 29, "speed_km_per_s": 3.4, "lifetime_ps": 68, "percent_of_heat": 2.9}, {"branch": 3, "at": "q = (0, 1/9, 1/5)", "equivalent_wavevectors": 4, "frequency_cm-1": 63, "speed_km_per_s": 5.4, "lifetime_ps": 17, "percent_of_heat": 2.8}, {"branch": 3, "at": "q = (1/9, 1/9, −1/5)", "equivalent_wavevectors": 4, "frequency_cm-1": 59, "speed_km_per_s": 5.6, "lifetime_ps": 16, "percent_of_heat": 2.8}], "heat_capacity_weighted_anharmonic_linewidth_percent_of_frequency": 2.5, "cubic_forces_at_classical_thermal_displacements_percent_of_harmonic": 15, "four_phonon_percent_of_heat_carrying_phonons_scattering": 5, "tunnelling_percent_of_conductivity": 8}, "ground_state": {"method": "r²SCAN", "program": "dft", "energy_above_hull_meV_per_atom": 0, "magnetic_order": "none"}, "notes_on_the_results": {"notes": ["The direction of the lowest principal value lies along b.", "The conductivity would be 5% higher without four-phonon scattering, and unchanged in the relaxation-time approximation.", "Our own correction for the longest sound waves, which phono3py's mesh samples poorly, gives 19% of the conductivity.", "The grains' walls are taken to scatter every phonon. The conductivity in grains includes 0.39 W/(m K) of tunnelling, which was calculated again with the walls' scattering added to the modes' widths. The values by axis within one grain include tunnelling.", "Tunnelling isn't calculated again for the mean values without four-phonon scattering and with one isotope of each element, but is held at 0.39 W/(m K).", "By the fitted force constants, the lowest optical mode at Γ is 87 cm⁻¹, with 84% of its kinetic energy on La; and the lowest mode of the waves that double the cell, at q = (0, 0, 1/2), is 68 cm⁻¹, moving the atoms mostly along a, with 64% of its kinetic energy on La, 20% on Sn and 14% on O. A mode can be low because its atoms are heavy, so these shares needn't show which atom is held most loosely.", "A separate calculation of its harmonic spectrum, by frozen waves, found no imaginary mode at its own wavevectors.", "The remaining notes are on the crystal's structure and ground state.", "Learned potentials relaxed some other structures of this formula and put them higher, and DFT didn't calculate them, so one may still be lower."]}, "run_times": {"this_property": ["Drawing of randomly displaced supercells: 3 s on 4 vCPUs (AMD EPYC).", "r²SCAN single point, 74 runs: from 8 s (60 atoms, 6 k-points) to 37 s (100 atoms, 9 k-points) on 16 vCPUs (AMD EPYC), summing to 20 min.", "r²SCAN DFPT permittivity and Born charges with their ground state (20 atoms, 36 k-points, further k-points of its own for the field's response): 18 s on 4 vCPUs (AMD EPYC 9R05).", "phono3py and FourPhonon, phonon Boltzmann transport with three-phonon scattering and randomly sampled four-phonon processes, after a fit of force constants to given forces (20 atoms, 405 three-phonon q-points): 5.1 min on 16 vCPUs (AMD EPYC).", "Together these used 6.7 vCPU-hours."]}}